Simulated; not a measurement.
{"formula": "CsPbI3", "space_group": "Pnma", "property": "relaxed structure and ground state", "method": {"name": "revPBE", "program": "dft", "in_general": "The crystal is relaxed with density functional theory in a plane-wave PAW code, using revPBE, a GGA functional, with spin. DFT starts from a learned potential's guess (PET-MAD or PET-OMat) where that lies near the starting structure, and from the starting structure too where the guess goes far. A few collinear magnetic orders are tried wherever a moment survives, and the relaxation keeps the starting symmetry unless such an order lowers it. All this is at 0 K, for perfectly ordered crystals, without zero-point energy, spin–orbit coupling, a Hubbard U or long-range dispersion forces.", "caveats": ["Spin–orbit coupling, which is left out, may narrow this gap. In our tests on 186 insulators with lead, pooled over methods from PBE and r²SCAN to hybrids and G₀W₀, it took 0.3 eV off the gap in the median, and up to 1.4.", "Two forms have this group. This is the black perovskite, and the yellow form is calculated apart."]}, "values": {"volume_Å3_per_atom": 53.67, "density_g_per_cm3": 4.46, "formation_energy_eV_per_atom": -1.042, "band_gap_eV": 1.93, "least_direct_gap_eV": 1.93, "magnetic_order": "none"}, "structure": {"cell": {"a": 9.237, "b": 12.903, "c": 9.007}, "sites": [["Cs", "4c", 0.0584, 0.25, 0.4834], ["Pb", "4a", 0, 0, 0], ["I", "4c", 0.4882, 0.25, 0.5728], ["I", "8d", 0.2084, 0.5374, 0.7067]], "relaxed_in": "revPBE", "starting_structure": "a measured one from the Crystallography Open Database", "before_relaxation": {"space_group": "Pnma", "cell": {"a": 8.864, "b": 12.484, "c": 8.578}, "sites": [["Cs", "4c", 0.0616, 0.25, 0.4799], ["Pb", "4a", 0, 0, 0], ["I", "4c", 0.497, 0.25, 0.5646], ["I", "8d", 0.1987, 0.5327, 0.6955]]}}, "measured": ["Measured at 295 K: a = 8.864 Å, b = 12.484 Å and c = 8.578 Å (Straus et al., Journal of the American Chemical Society, 2019; COD 4127359). The relaxed volume is 13.1% larger. In the measured cell, the relaxed fractional coordinates put every atom within 0.15 Å of its measured place."], "notes_on_the_results": {"notes": ["Relaxed CsPbI₃: space group Pnma, 20 atoms in the primitive cell, 53.67 Å³ per atom, 4.46 g/cm³", "Neighbours: Cs has 8 I at 4.05 to 4.44 Å [1 more I at 5.05 Å]. Pb has 6 I (2 at 3.29, 2 at 3.30 and 2 at 3.31 Å) [PbI₆ octahedron]. I1 has 2 Pb at 3.29 Å (157° apart) and 2 Cs at 4.05 Å. I2 has 2 Pb at 3.30 and 3.31 Å (155° apart) and 3 Cs (1 at 4.07, 1 at 4.29 and 1 at 4.44 Å).", "DFT ends in this structure both from the starting structure and from a learned potential's guess.", "Formation energy: −1.042 eV per atom, from bcc Cs (space group Im-3m), fcc Pb (space group Fm-3m) and solid I₂ (space group Cmce).", "Magnetism: no moments survive from a start with parallel spins.", "Band gap (revPBE): 1.93 eV, direct, at Γ. Spin–orbit coupling, which is left out, may narrow this gap. In our tests on 186 insulators with lead, pooled over methods from PBE and r²SCAN to hybrids and G₀W₀, it took 0.3 eV off the gap in the median, and up to 1.4."]}, "run_times": {"this_calculation": ["revPBE single point, 2 runs (20 atoms, spin-polarised): 59 s (12 k-points) and 81 s (18 k-points) on 4 vCPUs (Intel Xeon).", "revPBE relaxation, 3 runs (20 atoms): from 35 s (8 k-points, 4 steps) to 95 s (12 k-points, 6 steps) on 4 vCPUs, summing to 3.3 min.", "revPBE relaxation (20 atoms, 36 k-points, 4 steps): 15 s on 16 vCPUs (AMD EPYC).", "revPBE single point with band energies (20 atoms, 8 k-points, bands at 47 k-points): 18 s on 16 vCPUs (AMD EPYC).", "revPBE single point with band energies (20 atoms, 8 k-points, bands at 4 k-points): 31 s on 4 vCPUs (Intel Xeon).", "Together these used 33 vCPU-minutes."]}}